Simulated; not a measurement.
{"material": "amorphous SiO₂/largely crystalline HfO₂ with an oxide layer of 75% La and 25% P", "family": "dipole layers between amorphous silica and largely crystalline hafnia", "design": {"dopant": "La", "codopant": "P", "share": 25}, "added_cations_1e14_per_cm2": {"La": 5.44, "P": 1.81}, "method": "Learned potentials made this structure. NEP89 quenched the two films, and PET-MAD relaxed them, and then, with every mass set to 25 u, melted the middle of the stack at 5000 K, held it at 3200 K for 4.5 ps, cooled it to 1400 K in 9 ps and then to 100 K, and relaxed it. r²SCAN at 500 eV (PAW, Γ point, dipole correction) then relaxed it for up to 12 steps, towards 0.12 eV/Å. Atoms tagged 0 stayed where the potentials put them, and those tagged 2 moved as one body. The undoped stacks' and crystalline oxides' values were calculated beforehand in the DFT code, with the same PAW files. A threshold shift is the vacuum step of a blank, which is the same stack with a layer of HfO₂, less this stack's. In trials with P alone, no chain of bonds joined the silica to the hafnia in 3 of 16 cells. The shift of such a cell is that of two separate faces with the oxide between them, and not of a bonded gate stack.", "check_against_measurements": "This method missed its check: for six elements, differences between mean shifts were 0.32 V off, where 0.25 was allowed and predicting no change gives 0.44. That supports a large change's direction, and not its size. The other quantities are unchecked. No measured shift was compared for P.", "limits": "There is no silicon channel, gate metal or fixed charge, and the layer was put at the interface by hand. The potentials have no explicit long-range electrostatics. PET-MAD's energies favour large dipoles more than r²SCAN's do, so it probably exaggerates differences between layers. The slab's free faces can set its gap. The melt's height is fixed by an assumed volume for each oxide, which the added thickness mostly repeats.", "note": "This is one small glass. Its step scatters from glass to glass by 0.6 to 1.2 V, depending on the layer, so only the mean of many is a prediction. A state's shares are as the DFT code divides it among the atoms, and another division would give other shares.", "zero_of_the_shifts": "The blank only adds HfO₂ to HfO₂, which should shift nothing, yet its vacuum step lies 0.26 ± 0.05 V from that of the stack with no layer, for an unknown cause. So the zero of these shifts is unsure by about that much, and those from the blank were mostly more negative than the measured ones.", "threshold_shift_of_all_cells_V": {"mean": -0.515, "standard_error": 0.074, "cells": 128, "mean_from_the_stack_with_no_layer": -0.25}, "r2SCAN": {"vacuum_step_hafnia_less_silica_eV": -1.134, "slab_gap_eV": 4.11, "highest_filled_state_shares": {"O": 0.93, "Si": 0.0, "Hf": 0.03, "La": 0.03, "P": 0.0}, "lowest_empty_state_shares": {"O": 0.39, "Si": 0.0, "Hf": 0.39, "La": 0.21, "P": 0.0}, "threshold_shift_V": -0.81, "largest_force_left_eV_per_angstrom": 0.058, "dopants": {"La": {"effective_coordination_number": 4.98, "oxygen_bond_angstrom": 2.405, "share_of_its_oxygens_on_Si": 0.39, "share_of_its_oxygens_on_Hf": 0.57}, "P": {"effective_coordination_number": 3.93, "oxygen_bond_angstrom": 1.536, "share_of_its_oxygens_on_Si": 0.14, "share_of_its_oxygens_on_Hf": 0.43}}, "Si_O_Si_bridges": 40, "oxygens_on_one_Si": 15, "O_O_bonds": 0}, "structure_from_the_learned_potentials": {"cell_angstrom": [10.5, 10.5, 30.0], "elements": "O O O O O Si Si O Si Si Si Si O O O O O O Si O O O Si O Si Si O Si Si O O O O O O Si O O O O Si O O O O Si Si Si O O O Si Si Si O O O O O O O Si O O O Si O O Si Si O O Hf Hf O Hf Hf O Hf O O O O O Hf O O O O Hf O O Hf Hf Hf Hf Hf O Hf O O Hf Hf O O O O O O O O Hf O O Hf O Hf O O O O O Hf O O Hf O O O O O Hf O O O O Hf O Hf O O O Hf O O La O O La O La O O La La La P P O O O O O O O O", "tags": "1110001010101101001111000100110001011100111010110101001111011100011100002121211222111211111221211111222121112222222222212111111221222111211212221111111111111111111111", "positions_angstrom": [[5.488, 2.592, 9.913], [0.5, 8.928, 12.776], [8.362, 9.48, 13.047], [3.056, 2.138, 5.431], [9.836, 2.84, 7.723], [6.588, 8.017, 8.68], [7.452, 8.196, 13.694], [6.633, 6.939, 7.476], [2.648, 8.249, 9.405], [5.746, 5.693, 6.988], [7.24, 3.745, 12.359], [9.728, 3.36, 6.169], [9.365, 9.571, 10.577], [3.561, 9.825, 13.312], [7.892, 8.933, 8.526], [2.262, 0.576, 11.433], [4.562, 0.267, 6.598], [6.863, 2.815, 7.663], [6.392, 6.352, 11.383], [1.186, 2.943, 12.198], [8.758, 3.721, 12.869], [6.516, 7.269, 10.069], [1.737, 2.535, 6.264], [1.404, 1.349, 7.34], [3.181, 6.99, 6.844], [0.812, 6.355, 10.108], [0.522, 5.616, 8.672], [4.098, 9.515, 7.464], [9.762, 9.67, 12.148], [3.35, 8.512, 10.972], [2.936, 9.624, 8.616], [5.341, 8.984, 8.354], [10.031, 4.957, 6.294], [10.218, 0.806, 12.296], [1.696, 6.51, 6.442], [0.925, 1.584, 11.408], [2.276, 6.081, 10.932], [2.913, 7.026, 13.414], [3.284, 7.019, 8.478], [5.412, 4.876, 8.349], [3.574, 10.156, 11.766], [0.5, 1.714, 9.852], [6.948, 4.834, 11.166], [1.871, 3.975, 7.033], [6.216, 4.278, 13.506], [6.883, 3.196, 6.069], [10.152, 3.857, 16.567], [6.204, 3.903, 15.07], [3.531, 8.483, 6.342], [2.164, 3.556, 18.741], [0.426, 2.668, 5.308], [3.316, 6.895, 11.905], [5.512, 3.273, 8.464], [0.095, 1.511, 8.296], [10.217, 5.974, 11.184], [1.097, 7.93, 9.669], [9.092, 4.956, 16.105], [5.086, 1.321, 16.698], [6.562, 4.777, 5.939], [4.943, 0.324, 11.182], [7.302, 0.599, 9.934], [8.514, 10.165, 9.336], [9.449, 0.382, 8.198], [4.343, 6.039, 6.263], [8.344, 2.953, 5.461], [6.142, 1.376, 10.764], [6.821, 2.168, 12.019], [4.801, 6.332, 11.698], [0.892, 5.282, 7.134], [4.426, 1.811, 6.222], [4.299, 2.592, 7.645], [5.72, 2.302, 5.373], [7.409, 1.834, 24.262], [0.392, 3.856, 20.176], [2.156, 0.691, 24.681], [0.342, 7.236, 20.652], [3.908, 1.841, 24.261], [5.724, 10.048, 21.049], [3.865, 10.388, 19.913], [2.153, 5.944, 24.689], [0.406, 3.094, 22.682], [9.156, 8.384, 24.63], [3.865, 8.452, 19.428], [3.927, 5.608, 19.341], [3.777, 3.658, 20.108], [5.661, 0.69, 24.684], [8.929, 8.037, 17.649], [10.477, 0.258, 18.117], [6.185, 7.46, 17.312], [0.443, 10.454, 20.141], [7.254, 5.38, 18.527], [0.404, 5.619, 22.874], [3.904, 7.094, 24.259], [0.247, 8.932, 17.106], [9.157, 9.752, 23.152], [1.939, 5.64, 17.637], [7.442, 5.487, 20.468], [2.486, 0.635, 18.71], [5.306, 5.766, 17.743], [1.146, 4.474, 16.248], [9.154, 5.942, 24.692], [0.405, 1.837, 24.262], [5.657, 9.755, 23.156], [9.153, 9.984, 20.925], [5.656, 5.946, 24.688], [2.198, 10.006, 21.09], [2.142, 6.857, 21.298], [2.162, 4.171, 21.136], [7.408, 0.369, 22.864], [5.655, 3.132, 24.636], [9.157, 3.129, 24.644], [2.155, 9.758, 23.152], [2.153, 8.385, 24.625], [0.405, 8.345, 22.672], [7.407, 7.091, 24.261], [0.405, 0.372, 22.866], [9.156, 4.501, 23.169], [7.415, 3.092, 22.683], [5.652, 8.387, 24.631], [8.298, 7.432, 14.842], [3.907, 8.346, 22.672], [9.062, 4.284, 20.995], [8.013, 6.626, 16.613], [0.656, 5.732, 19.341], [10.09, 9.94, 15.487], [1.192, 1.897, 17.85], [10.149, 3.449, 18.161], [7.411, 8.341, 22.674], [3.905, 5.618, 22.876], [0.504, 1.914, 19.991], [3.909, 0.372, 22.868], [5.656, 4.506, 23.166], [2.158, 3.132, 24.636], [4.544, 1.839, 20.155], [5.616, 10.245, 18.478], [6.974, 1.855, 18.419], [0.404, 7.093, 24.258], [5.767, 4.201, 20.945], [3.99, 7.158, 20.804], [9.155, 0.686, 24.682], [0.636, 8.59, 19.29], [7.408, 5.618, 22.875], [2.153, 4.505, 23.165], [3.908, 3.094, 22.679], [7.264, 0.078, 16.644], [1.484, 0.038, 14.317], [4.571, 3.545, 17.774], [8.806, 6.982, 20.573], [7.36, 8.694, 19.651], [7.265, 7.089, 12.508], [6.771, 1.774, 20.761], [7.202, 2.736, 15.424], [2.785, 2.138, 16.425], [4.054, 8.149, 15.239], [8.49, 0.999, 14.875], [0.169, 4.826, 13.05], [4.208, 2.62, 16.603], [6.317, 0.77, 17.585], [10.3, 2.344, 15.908], [3.645, 6.208, 16.705], [6.064, 8.742, 14.244], [6.282, 5.246, 15.968], [4.63, 3.326, 15.3], [2.182, 9.388, 16.043], [6.05, 6.965, 20.594], [0.983, 7.108, 16.892]]}, "structure_after_r2SCAN": {"cell_angstrom": [10.5, 10.5, 30.0], "elements": "O O O O O Si Si O Si Si Si Si O O O O O O Si O O O Si O Si Si O Si Si O O O O O O Si O O O O Si O O O O Si Si Si O O O Si Si Si O O O O O O O Si O O O Si O O Si Si O O Hf Hf O Hf Hf O Hf O O O O O Hf O O O O Hf O O Hf Hf Hf Hf Hf O Hf O O Hf Hf O O O O O O O O Hf O O Hf O Hf O O O O O Hf O O Hf O O O O O Hf O O O O Hf O Hf O O O Hf O O La O O La O La O O La La La P P O O O O O O O O", "tags": "1110001010101101001111000100110001011100111010110101001111011100011100002121211222111211111221211111222121112222222222212111111221222111211212221111111111111111111111", "positions_angstrom": [[5.481, 2.553, 9.894], [0.61, 8.84, 12.633], [8.417, 9.329, 12.887], [3.056, 2.138, 5.431], [9.836, 2.84, 7.723], [6.588, 8.017, 8.68], [7.523, 8.045, 13.533], [6.633, 6.939, 7.476], [2.646, 8.241, 9.399], [5.746, 5.693, 6.988], [7.293, 3.673, 12.21], [9.728, 3.36, 6.169], [9.442, 9.527, 10.49], [3.619, 9.812, 13.266], [7.892, 8.933, 8.526], [2.284, 0.512, 11.376], [4.562, 0.267, 6.598], [6.863, 2.815, 7.663], [6.435, 6.227, 11.277], [1.219, 2.84, 12.247], [8.799, 3.591, 12.731], [6.526, 7.254, 10.049], [1.737, 2.535, 6.264], [1.404, 1.349, 7.34], [3.181, 6.99, 6.844], [0.834, 6.335, 10.115], [0.522, 5.616, 8.672], [4.098, 9.515, 7.464], [9.842, 9.554, 12.053], [3.395, 8.462, 10.942], [2.936, 9.624, 8.616], [5.341, 8.984, 8.354], [10.031, 4.957, 6.294], [10.243, 0.711, 12.248], [1.696, 6.51, 6.442], [0.95, 1.531, 11.387], [2.321, 6.044, 10.866], [3.029, 6.954, 13.354], [3.284, 7.019, 8.478], [5.412, 4.876, 8.349], [3.601, 10.097, 11.714], [0.513, 1.719, 9.845], [7.007, 4.723, 10.975], [1.871, 3.975, 7.033], [6.271, 4.285, 13.314], [6.883, 3.196, 6.069], [10.175, 3.697, 16.272], [6.213, 3.832, 14.853], [3.531, 8.483, 6.342], [2.176, 3.42, 18.417], [0.426, 2.668, 5.308], [3.384, 6.811, 11.838], [5.512, 3.273, 8.464], [0.095, 1.511, 8.296], [10.27, 5.95, 11.214], [1.103, 7.915, 9.673], [9.125, 4.792, 15.769], [5.094, 1.21, 16.396], [6.562, 4.777, 5.939], [4.962, 0.252, 11.106], [7.331, 0.579, 9.915], [8.534, 10.149, 9.319], [9.449, 0.382, 8.198], [4.343, 6.039, 6.263], [8.344, 2.953, 5.461], [6.142, 1.325, 10.717], [6.824, 2.089, 11.983], [4.844, 6.205, 11.586], [0.892, 5.282, 7.134], [4.426, 1.811, 6.222], [4.299, 2.592, 7.645], [5.72, 2.302, 5.373], [7.425, 1.688, 23.922], [0.42, 3.694, 19.868], [2.172, 0.545, 24.341], [0.35, 7.069, 20.329], [3.924, 1.695, 23.922], [5.744, 9.898, 20.723], [3.895, 10.253, 19.586], [2.169, 5.798, 24.349], [0.421, 2.948, 22.343], [9.172, 8.238, 24.291], [3.924, 8.31, 19.088], [3.896, 5.462, 19.068], [3.798, 3.501, 19.793], [5.676, 0.544, 24.345], [8.932, 7.895, 17.437], [10.505, 0.125, 17.856], [6.223, 7.363, 17.077], [0.442, 10.308, 19.862], [7.332, 5.265, 18.217], [0.419, 5.473, 22.535], [3.92, 6.948, 23.919], [0.246, 8.812, 16.815], [9.172, 9.606, 22.813], [1.944, 5.503, 17.333], [7.479, 5.328, 20.161], [2.577, 0.508, 18.354], [5.322, 5.69, 17.536], [1.152, 4.35, 15.917], [9.17, 5.796, 24.352], [0.421, 1.691, 23.922], [5.673, 9.609, 22.816], [9.124, 9.889, 20.596], [5.672, 5.8, 24.349], [2.233, 9.877, 20.754], [2.151, 6.711, 20.986], [2.182, 4.024, 20.81], [7.424, 0.223, 22.524], [5.671, 2.986, 24.296], [9.173, 2.983, 24.305], [2.171, 9.612, 22.813], [2.168, 8.239, 24.285], [0.421, 8.199, 22.332], [7.422, 6.945, 23.921], [0.421, 0.226, 22.527], [9.171, 4.355, 22.83], [7.431, 2.946, 22.343], [5.668, 8.241, 24.291], [8.395, 7.309, 14.674], [3.922, 8.2, 22.333], [9.078, 4.102, 20.666], [8.054, 6.461, 16.412], [0.665, 5.574, 19.027], [10.084, 9.867, 15.237], [1.241, 1.738, 17.561], [10.164, 3.297, 17.858], [7.426, 8.195, 22.335], [3.921, 5.472, 22.536], [0.611, 1.759, 19.68], [3.925, 0.226, 22.529], [5.672, 4.36, 22.827], [2.174, 2.986, 24.297], [4.588, 1.69, 19.832], [5.691, 10.156, 18.167], [7.033, 1.757, 18.056], [0.42, 6.947, 23.919], [5.789, 4.045, 20.6], [3.989, 7.026, 20.486], [9.17, 0.54, 24.343], [0.661, 8.453, 19.008], [7.424, 5.472, 22.535], [2.169, 4.359, 22.826], [3.924, 2.948, 22.34], [7.266, -0.026, 16.264], [1.521, 0.063, 14.2], [4.582, 3.428, 17.488], [8.821, 6.818, 20.307], [7.355, 8.536, 19.322], [7.364, 6.893, 12.394], [6.825, 1.605, 20.406], [7.188, 2.646, 15.194], [2.805, 2.033, 16.103], [4.121, 8.119, 15.138], [8.499, 0.965, 14.52], [0.174, 4.766, 13.093], [4.226, 2.514, 16.308], [6.366, 0.671, 17.238], [10.348, 2.202, 15.592], [3.676, 6.126, 16.484], [6.113, 8.565, 14.037], [6.287, 5.154, 15.77], [4.638, 3.249, 15.016], [2.138, 9.324, 15.909], [6.044, 6.771, 20.218], [0.949, 6.95, 16.603]]}, "run_times": ["melt and quench of 2 cells with the learned potential PET-MAD, 64 runs (166 atoms): 2,518 to 6,995 s each on 4 vCPUs (AMD EPYC, Intel Xeon).", "r²SCAN relaxation, 128 runs (166 atoms): 120 to 967 s each on 16 vCPUs (AMD EPYC, Intel Xeon).", "HSE06 single point, 4 runs (166 atoms): 465 to 1,938 s each on 16 vCPUs (AMD EPYC, Intel Xeon)."]}